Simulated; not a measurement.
{"formula": "NbMnGa", "space_group": "Imma", "property": "plasma frequency and Fermi velocity", "method": {"name": "r²SCAN", "program": "The DFT code and BoltzTraP2 26.3.1", "known_error": "In our tests on 28 metals, its plasma frequencies missed the measured ones by 13% in the median and were mostly too high, most of all in the magnets Fe and FeSn, at 1.7 and 2.6 times the measured."}, "notes": ["BoltzTraP2 interpolated the bands from 490 irreducible k-points. The sums over the Fermi surface are at 300 K, without spin–orbit coupling. The plasma frequency is Drude's, unscreened. All electrons are taken to have one mean free path λ, which isn't calculated. Correlations that make electrons heavier are left out.", "These are the figures of the magnetic order that is given, and can change much with that order.", "The remaining notes are on the crystal's structure and ground state.", "r²SCAN can give a metal moments that are too large, or that the real one lacks, and can choose the wrong order.", "r²SCAN's large moments on Mn made several metals' volumes over 5% too large in our tests."], "structure": {"cell": {"a": 4.944, "b": 5.153, "c": 7.136}, "sites": [["Nb", "4e", 0, 0.25, 0.631], ["Mn", "4c", 0.25, 0.25, 0.25], ["Ga", "4a", 0, 0, 0]], "relaxed_in": "r²SCAN", "starting_structure": "a calculated one from the Alexandria database"}, "values": {"plasma_frequency_eV": 1.9, "rms_fermi_velocity_1e5_m_per_s": 2.42, "resistivity_times_mean_free_path_1e-16_ohm_m2": 35.7, "lowest_plasma_frequency_eV": 1.55, "highest_plasma_frequency_eV": 2.44, "resistivity_times_mean_free_path_along_best_axis_1e-16_ohm_m2": 22.1, "resistivity_times_mean_free_path_along_worst_axis_1e-16_ohm_m2": 52.1}, "ground_state": {"method": "r²SCAN", "program": "dft", "energy_above_hull_meV_per_atom": 15, "magnetic_order": "antiferromagnetic"}, "notes_on_the_results": {"notes": ["The plasma frequency is 2.44 eV along b, 1.56 along c and 1.55 along a, with a root mean square of 1.90. On their own k-mesh, these sums have 0.36 states per eV and atom at the Fermi level.", "The resistivity times λ is 22.1 × 10⁻¹⁶ Ω m² along b, 51.1 along a and 52.1 along c, with a harmonic mean of 35.7."]}, "run_times": {"this_property": ["r²SCAN single point with band energies, 5 runs (12 atoms, 480 k-points, spin-polarised): from 28 s (bands at 84 k-points) to 86 s (bands at 320 k-points) on 16 vCPUs, summing to 3.7 min.", "BoltzTraP2, band interpolation and Boltzmann transport, 3 runs (12 atoms, 16 bands): from 4 s (84 irreducible k-points) to 6 s (490 irreducible k-points) on 4 vCPUs (AMD EPYC), summing to 14 s.", "Together these used 61 vCPU-minutes."]}}